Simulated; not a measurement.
{"formula": "CaMgP", "space_group": "I4/mmm", "property": "relaxed structure and formation energy", "method": {"name": "r²SCAN", "program": "dft", "known_error": "On compounds other than oxides and halides in our tests, it missed measured formation enthalpies by 0.06 eV per atom and volumes by 1.6% on average. Its competing phases and elements may have used any of our builds. Put on one zero, their energies agreed within 0.13 meV per atom in nine of ten, but about one magnetic run in fifty ended in another state."}, "notes": ["A learned potential took the relaxation's first steps, and DFT finished it. No distortion of lower symmetry was looked for, except any that an order of spins or orbitals brings, so the crystal may be unstable against one.", "The hull is built from a list of measured and predicted phases of these elements, in the same method. Most of those were relaxed by a learned potential and then loosely by DFT, which in a few left the potential's cell as it was.", "The formation energy is relative to fcc Ca, hcp Mg and black P (measured enthalpies usually start from red P or else from white P, which lies higher).", "Our list of phases has no other structure of this formula, so none was compared."], "caution": "Some of these results are doubtful; see the notes after them.", "values": {"formation_energy_eV_per_atom": -0.989, "energy_above_hull_meV_per_atom": 52, "cohesive_energy_eV_per_atom": 3.38, "band_gap_eV": 0.0, "states_at_fermi_level_per_eV_per_atom": 0.09, "unenhanced_sommerfeld_coefficient_mJ_per_K2_per_mol_of_atoms": 0.21, "density_g_per_cm3": 2.49, "volume_Å3_per_atom": 21.22, "magnetic_order": "none", "dimensions_of_bonding": 3, "is_polar": false, "nearest_neighbours_Å": {"Mg–P": 2.82, "Ca–P": 2.98}, "neighbours": {"Ca": "5 P (1 at 2.98 and 4 at 2.99 Å) [CaP₅ square pyramid]", "Mg": "4 P at 2.82 Å [MgP₄ square, angles 86 to 94°]", "P": "4 Mg at 2.82 Å and 5 Ca (1 at 2.98 and 4 at 2.99 Å)"}, "shortest_distances_of_other_pairs_Å": {"Mg–Mg": 2.92, "Ca–Mg": 3.3, "Ca–Ca": 3.73}, "lowest_mixture_of_other_formulas": [{"formula": "Ca2MgP2", "space_group": "Cmc2_1", "share_of_atoms": 0.833, "formation_energy_eV_per_atom": -1.249, "structure_is_from": "OQMD"}, {"formula": "Mg", "share_of_atoms": 0.167}], "energy_above_that_mixture_meV_per_atom": 52}, "structure": {"cell": {"a": 4.127, "c": 14.946}, "sites": [["Ca", "4e", 0, 0, 0.1721], ["Mg", "4c", 0, 0.5, 0], ["P", "4e", 0, 0, 0.3714]], "relaxed_in": "r²SCAN", "before_relaxation": {"source": "a calculated one from the Alexandria database", "space_group": "I4/mmm", "cell": {"a": 4.139, "c": 15}, "sites": [["Ca", "4e", 0, 0, 0.1723], ["Mg", "4c", 0, 0.5, 0], ["P", "4e", 0, 0, 0.3711]]}}, "notes_on_the_results": {"notes": ["The states at the Fermi level are averaged over about 0.1 eV. Its bands overlap so little that this average may be what gives it most of them, so they and the Sommerfeld coefficient are only rough.", "Through its 5 P, Ca shares edges with 8 Ca and 4 Mg, and corners with 4 Ca (Ca–P–Ca 155°) and 12 Mg. Through its 4 P, Mg shares edges with 4 Ca and 6 Mg, and corners with 12 Ca.", "The relaxed crystal is itself among the listed phases, one from Alexandria.", "No moments survive from a start with parallel spins.", "It has no gap, as the valence and conduction bands overlap, by at least 0.13 eV.", "Its bands, in r²SCAN, touch or overlap only slightly, and that functional can close a real gap."]}, "run_times": {"relaxation_and_ground_state": ["The learned potential PET-MAD, first guess at the structure, which DFT may not use (6 atoms): 9 s on 4 vCPUs (Intel Xeon).", "r²SCAN single point, 4 runs (6 atoms): from 6 s (64 k-points, spin-polarised) to 10 s (800 k-points) on 4 vCPUs (AMD EPYC), summing to 30 s.", "r²SCAN relaxation (6 atoms, 400 k-points, 5 steps): 15 s on 4 vCPUs (AMD EPYC).", "r²SCAN single point with band energies, 3 runs (6 atoms, 400 k-points): from 8 s (bands at 30 k-points) to 14 s (bands at 172 k-points) on 4 vCPUs (AMD EPYC), summing to 30 s.", "r²SCAN single point with band energies (6 atoms, 400 k-points, bands at 545 k-points): 9 s on 16 vCPUs (AMD EPYC).", "Together these used 8.0 vCPU-minutes."]}}